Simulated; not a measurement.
{"formula": "V4Mo3Cr2", "space_group": "C2/m", "property": "orbital make-up of the electronic states", "method": {"name": "r²SCAN, with Löwdin's projections of the states", "program": "our DFT code", "known_error": "In our tests on 61 crystals, our DFT code and VASP agreed within 0.05 eV on a centre and 1 point on a share nine times in ten, but another choice of orbitals often changes a share by 10 to 60% of itself, and typically moves a centre by 0.1 eV, or by 0.3 for an early metal's d and 0.7 for a metal's p."}, "notes": ["Our DFT code projects the states on free atoms' orbitals, made orthogonal by Löwdin's method, and our own script averages over energy, so counts and shares are approximate.", "A shell's centre is the mean energy of the middle 80% of its filled states, over all its element's atoms, and its marks are the means around their 10% and 90% points. Its count includes its share of the bonds, so a formally empty shell has one too.", "Energies are from the Fermi level, and states are counted down to −17 eV. A shell may have gaps between its marks, so its centre is a mean and needn't be a level. Weight in a distant band can pull a mark far out, and the centre too.", "Densities of states are of both spins, and are converged to about 5%, except beside narrow peaks and in dips. Those at the Fermi level are averaged over about 0.1 eV, so beside a steep edge they take in its tail.", "The rest of the states lies in shells that aren't named, such as most elements' outer s, or in no orbital, as between the atoms. Most metals' empty p shells aren't projected on, so their neighbours' counts and shares take in part of that weight.", "The remaining notes are on the crystal's structure and ground state.", "r²SCAN puts the magnetic metals Cr, Fe and Co too low in energy beside many of their compounds, so one that has been made can seem unstable, most of all where that element is among its competing phases."], "structure": {"cell": {"a": 9.021, "b": 4.231, "c": 6.537, "beta": 102.14}, "sites": [["V", "4i", 0.1146, 0, 0.6669], ["V", "4i", 0.3326, 0, 0.0056], ["Mo", "2a", 0, 0, 0], ["Mo", "4i", 0.4391, 0, 0.662], ["Cr", "4i", 0.2227, 0, 0.3331]], "relaxed_in": "r²SCAN", "starting_structure": "a calculated one from the Alexandria database"}, "values": {"filled_shells": {"V 3d": {"electrons_per_atom": 3.9, "centre_eV": -1.63, "lower_mark_eV": -3.5, "upper_mark_eV": -0.4}, "Mo 4d": {"electrons_per_atom": 5.3, "centre_eV": -2.43, "lower_mark_eV": -4.0, "upper_mark_eV": -0.8}, "Cr 3d": {"electrons_per_atom": 5.2, "centre_eV": -1.73, "lower_mark_eV": -3.5, "upper_mark_eV": -0.5}}, "states_at_the_fermi_level_per_eV_per_atom": 0.67, "mean_states_per_eV_per_atom_in_ranges_from_the_fermi_level": {"−1.5 to 0 eV": 1.37, "−0.3 to 0 eV": 0.85, "0 to 0.3 eV": 0.58, "0 to 1.5 eV": 0.73}, "shares_at_the_fermi_level_percent": {"V 3d": 51, "Cr 3d": 17, "Mo 4d": 16, "the rest": 16}, "states_at_the_fermi_level_per_eV_per_atom_of_its_element": {"V 3d": 0.76, "Mo 4d": 0.33, "Cr 3d": 0.52}}, "ground_state": {"method": "r²SCAN", "program": "our DFT code", "energy_above_hull_meV_per_atom": 75, "magnetic_order": "none"}, "notes_on_the_results": {"notes": ["Within 1.5 eV of the Fermi level the density of states, per eV and atom and averaged over about 0.1 eV, is highest (1.70) at −1.00 eV. It stays above half of that from −2.43 to −0.12 eV, which reaches beyond those 1.5 eV. Within 1.5 eV of the Fermi level it is lowest (0.51) at +0.55 eV."]}, "run_times": {"this_property": ["Our DFT code, r²SCAN single point with density of states (9 atoms, 486 k-points, 3,179-point k-mesh for the density of states): 44 s on 16 vCPUs (AMD EPYC)."]}}